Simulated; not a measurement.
{"material": "Fm-3m TaC(100) on Pm-3m TbZn(100)", "family": "joints between two conductors", "design": {"substrate": "TbZn", "film": "TaC", "fit": 1}, "method": "One abrupt interface between two stoichiometric slabs in vacuum, at 0 K, with the film strained to the substrate. Indices are on the axes of each space group's standard setting. Each crystal was relaxed beforehand in r²SCAN+rVV10 in VASP. The learned potential PET-MAD ranked its faces and endings, and with D3 chose the arrangement, and but for magnetic metals and some other magnets set the film's thinning and inner displacements and each slab's far face, which DFT holds as they are. r²SCAN+rVV10 in our DFT code (PAW, 480 eV, dipole correction) relaxed up to 6 Å on each side of the interface, and the same atoms of each slab alone, for up to three pairs of endings. The values are those of the pair with the highest work of separation less the cost of its two cuts, which is the potential's less what the bare slabs gain in DFT.", "check_against_measurements": {"summary": "The works were compared with published values for 30 pairs. The 6 pairs of solid elements, whose values rest on estimated surface energies, were 0.27 J/m² off (root mean square), but the 24 of a metal on a carbide, nitride or boride, mostly measured as liquid drops and then raised by 28% (the median by which the solid metals' calculated surface energies exceed their liquids' measured surface tensions), were 1.3 J/m² too high on average, and their differences hardly beat predicting none (1.15 against 1.26 J/m²). The work functions of 41 faces, nearly all of elements, were 0.31 eV off, and 0.11 eV too low on average. Works between other compounds, and the distance, are unchecked. About a fifth of the library was added after this comparison: most of its magnets, ordered alloys and semimetals, every crystal of over 24 atoms, and those with Pr, Nd or a noble gas.", "properties": {"work of separation": {"bar": "missed, with an error in a change of 1.18 J/m², against a bar of 0.45 and 1.44 for predicting no change", "least_change_taken_as_resolved": "1.45 J/m²"}, "contact potential": {"bar": "missed, with an error in a change of 0.41 eV, against a bar of 0.30 and 0.82 for predicting no change", "least_change_taken_as_resolved": "0.45 eV"}}}, "warnings": ["The 4f electrons of Tb are held in the core, as for a trivalent atom, by pslibrary's PAW files with an added f projector that was set by agreement with VASP.", "Nothing tests how far the two crystals would react in time, or whether this interface could be grown. Other faces, endings or oxygen contents can give very different values."], "caution": "Some of these results are doubtful; see the notes after them.", "substrate": {"formula": "TbZn", "space_group": "Pm-3m", "lattice_lengths_A": [3.546, 3.546, 3.546], "face": "(100)", "cells_in_the_ending": 1, "outer_planes_before_relaxing": "Tb, Zn at 1.8 Å", "on_the_relaxed_bare_face": "each element's outermost atom lies at a depth of 0.0 Å for Tb and 1.6 Å for Zn", "bare_work_function_eV": 3.14}, "film": {"formula": "TaC", "space_group": "Fm-3m", "lattice_lengths_A": [4.455, 4.455, 4.455], "face": "(100)", "cells_in_the_ending": 1, "outer_planes_before_relaxing": "TaC, TaC at 2.2 Å", "on_the_relaxed_bare_face": "each element's outermost atom lies at a depth of 0.0 Å for C and 0.2 Å for Ta", "note": "The lattice lengths are the unstrained crystal's, and the bare levels the strained film's.", "bare_work_function_eV": 3.61}, "fit": "5 cells of TaC(100) on 4 of TbZn(100), with [031] along [010], in 50.3 Å² and 92 atoms; the film is strained by +0.7% and +0.7% in the plane and +0.0% along its normal", "values": {"work_of_separation_J_per_m2": 2.74, "shortest_distance_across_A": 2.5, "contact_potential_eV": 0.47}, "standard_errors": {}, "definitions": {"work_of_separation_J_per_m2": "The energy to part the interface into two relaxed slabs, with the film still strained.", "shortest_distance_across_A": "The shortest distance between an atom of the substrate and one of the film.", "contact_potential_eV": "The film's work function less the substrate's, on the bare faces that join."}, "search": ["the learned potential PET-MAD, with D3's dispersion, relaxed 32 placings of 2 pairs of endings, and has a work of separation of 2.69 J/m² for this one", "TbZn ends, before relaxing and in one cell of its face, in Tb, Zn at 1.8 Å", "TaC ends, before relaxing and in one cell of its face, in TaC, TaC at 2.2 Å", "the potential has no spin, and was given Y in place of Tb"], "other_endings": ["in the same DFT with TbZn ending in Zn, Tb at 1.8 Å, which ranks 0.51 J/m² behind: contact potential −0.56 eV and work of separation 2.19 J/m², with a bare work function of 4.17 eV for TbZn and C–Zn nearest across (its joined cell's furthest atom, of Tb, moved 1.02 Å)"], "bonding": "shortest distance across 2.50 Å (C–Tb, the film's atom first); contacts within 1.17 times their covalent radii and 0.7 Å of both atoms' shortest: C–Tb 8.0 per nm² at 2.50 Å, Ta–Tb 8.0 per nm² at 3.14–3.15 Å", "structure": {"cell_A": [[7.092, 0.0, 0.0], [0.0, 7.092, 0.0], [0.0, 0.0, 40.32]], "symbols": "Zn Tb Zn Tb Zn Tb Zn Tb Zn Tb Zn Tb Zn Tb Zn Tb Zn Tb Zn Tb Zn Tb Zn Tb Zn Tb Zn Tb Zn Tb Zn Tb Ta C Ta C Ta C Ta C Ta C Ta C Ta C Ta C Ta C Ta C Ta C Ta C Ta C Ta C Ta C Ta C Ta C Ta C Ta C Ta C Ta C Ta C Ta C Ta C Ta C Ta C Ta C Ta C Ta C Ta C", "substrate_atoms": 32, "positions_from_the_learned_potential_A": [[1.77, 1.77, 7.17], [7.09, 7.09, 8.78], [1.78, 1.77, 10.57], [0.0, 0.0, 12.34], [1.77, 1.77, 14.11], [0.04, 0.03, 15.89], [1.76, 1.77, 17.39], [6.66, 6.62, 19.52], [1.77, 5.32, 7.17], [7.09, 3.54, 8.78], [1.78, 5.32, 10.57], [0.0, 3.55, 12.34], [1.77, 5.32, 14.11], [7.05, 3.59, 15.89], [1.78, 5.33, 17.78], [0.48, 3.12, 19.52], [5.32, 1.77, 7.17], [3.54, 7.09, 8.78], [5.32, 1.77, 10.57], [3.55, 0.0, 12.34], [5.32, 1.77, 14.11], [3.58, 7.05, 15.89], [5.32, 1.77, 17.68], [3.08, 0.44, 19.52], [5.32, 5.32, 7.17], [3.54, 3.54, 8.78], [5.32, 5.32, 10.57], [3.55, 3.55, 12.34], [5.32, 5.32, 14.11], [3.5, 3.51, 15.89], [5.32, 5.32, 17.39], [3.98, 4.03, 19.52], [2.49, 0.36, 32.93], [4.62, 6.74, 33.15], [3.2, 2.48, 30.8], [2.49, 0.35, 30.88], [2.49, 0.35, 28.63], [0.36, 1.06, 28.63], [3.2, 2.48, 26.42], [2.49, 0.35, 26.42], [2.51, 0.34, 24.17], [3.18, 2.47, 24.21], [3.18, 2.45, 22.12], [2.5, 0.35, 21.92], [3.91, 4.61, 32.93], [6.04, 3.9, 33.15], [4.62, 6.73, 30.8], [3.91, 4.61, 30.88], [3.91, 4.61, 28.63], [1.78, 5.32, 28.63], [4.62, 6.74, 26.42], [3.91, 4.61, 26.42], [3.9, 4.58, 24.18], [4.62, 6.72, 24.21], [4.64, 6.72, 22.12], [3.9, 4.59, 21.92], [6.75, 6.03, 32.93], [1.78, 5.32, 33.15], [0.36, 1.06, 30.8], [6.74, 6.03, 30.88], [6.75, 6.03, 28.63], [4.62, 6.74, 28.63], [0.37, 1.06, 26.43], [6.75, 6.03, 26.42], [6.75, 6.05, 24.18], [0.37, 1.07, 24.21], [0.38, 1.09, 22.12], [6.75, 6.04, 21.92], [1.07, 3.19, 32.93], [3.2, 2.48, 33.15], [1.78, 5.32, 30.8], [1.07, 3.19, 30.88], [1.07, 3.19, 28.63], [6.04, 3.9, 28.63], [1.78, 5.32, 26.42], [1.07, 3.19, 26.42], [1.05, 3.2, 24.17], [1.78, 5.32, 24.16], [1.78, 5.32, 22.04], [1.06, 3.19, 21.92], [5.33, 1.77, 32.93], [0.36, 1.06, 33.15], [6.04, 3.9, 30.8], [5.33, 1.77, 30.88], [5.33, 1.77, 28.63], [3.2, 2.48, 28.63], [6.04, 3.9, 26.42], [5.33, 1.77, 26.42], [5.32, 1.77, 24.22], [6.03, 3.91, 24.21], [6.01, 3.92, 22.12], [5.33, 1.77, 21.71]], "relaxed_positions_A": [[1.77, 1.77, 7.17], [7.09, 7.09, 8.78], [1.78, 1.77, 10.57], [0.0, 0.0, 12.34], [1.77, 1.77, 14.11], [0.06, 0.05, 15.9], [1.77, 1.77, 17.43], [6.68, 6.62, 19.56], [1.77, 5.32, 7.17], [7.09, 3.54, 8.78], [1.78, 5.32, 10.57], [0.0, 3.55, 12.34], [1.77, 5.32, 14.11], [7.04, 3.61, 15.9], [1.78, 5.33, 17.76], [0.48, 3.14, 19.56], [5.32, 1.77, 7.17], [3.54, 7.09, 8.78], [5.32, 1.77, 10.57], [3.55, 0.0, 12.34], [5.32, 1.77, 14.11], [3.6, 7.03, 15.9], [5.32, 1.77, 17.68], [3.08, 0.42, 19.56], [5.32, 5.32, 7.17], [3.54, 3.54, 8.78], [5.32, 5.32, 10.57], [3.55, 3.55, 12.34], [5.32, 5.32, 14.11], [3.48, 3.49, 15.9], [5.32, 5.32, 17.43], [3.96, 4.02, 19.56], [2.49, 0.36, 33.01], [4.62, 6.74, 33.22], [3.2, 2.48, 30.87], [2.49, 0.35, 30.95], [2.49, 0.35, 28.71], [0.36, 1.06, 28.71], [3.2, 2.48, 26.48], [2.49, 0.36, 26.5], [2.5, 0.35, 24.27], [3.19, 2.48, 24.27], [3.18, 2.47, 22.18], [2.51, 0.35, 21.99], [3.91, 4.61, 33.01], [6.04, 3.9, 33.22], [4.62, 6.74, 30.87], [3.91, 4.61, 30.95], [3.91, 4.61, 28.71], [1.78, 5.32, 28.71], [4.62, 6.74, 26.48], [3.91, 4.61, 26.5], [3.9, 4.6, 24.27], [4.62, 6.73, 24.27], [4.63, 6.72, 22.18], [3.9, 4.59, 21.99], [6.75, 6.03, 33.01], [1.78, 5.32, 33.22], [0.36, 1.06, 30.87], [6.74, 6.03, 30.95], [6.74, 6.03, 28.71], [4.62, 6.74, 28.71], [0.36, 1.07, 26.48], [6.74, 6.03, 26.5], [6.75, 6.04, 24.27], [0.37, 1.07, 24.27], [0.38, 1.08, 22.18], [6.75, 6.05, 21.99], [1.07, 3.2, 33.01], [3.2, 2.48, 33.22], [1.78, 5.32, 30.87], [1.07, 3.19, 30.95], [1.07, 3.19, 28.71], [6.03, 3.9, 28.71], [1.78, 5.32, 26.47], [1.07, 3.19, 26.5], [1.06, 3.2, 24.27], [1.78, 5.32, 24.25], [1.78, 5.32, 22.14], [1.05, 3.2, 21.99], [5.33, 1.78, 33.01], [0.36, 1.07, 33.22], [6.03, 3.9, 30.87], [5.32, 1.77, 30.95], [5.33, 1.77, 28.71], [3.2, 2.48, 28.71], [6.03, 3.9, 26.48], [5.33, 1.77, 26.49], [5.33, 1.77, 24.28], [6.03, 3.91, 24.27], [6.02, 3.92, 22.18], [5.33, 1.77, 21.81]], "largest_force_eV_per_A": 0.046}, "notes_on_the_results": {"known_limit": "Where our DFT code holds a lanthanide's 4f shell in the core, it uses pslibrary's PAW files with an added f projector. That projector was set by agreement with VASP, so a repeat in VASP isn't wholly independent. "}, "run_times": ["structure search with the learned potential PET-MAD and D3 (92 atoms): 147 s on 16 vCPUs (AMD EPYC).", "r²SCAN+rVV10 relaxation of a slab in our DFT code, 3 runs (32 to 92 atoms): 23 to 140 s each on 16 vCPUs (AMD EPYC).", "r²SCAN+rVV10 single point of a slab in our DFT code, 2 runs (60 to 92 atoms): 209 to 318 s each on 16 vCPUs (AMD EPYC, Intel Xeon).", "r²SCAN+rVV10 single point of a slab in our DFT code, 3 runs (32 to 92 atoms): 184 to 1,021 s each on 16 vCPUs (AMD EPYC).", "r²SCAN+rVV10 relaxation of a slab in our DFT code (92 atoms): 441 s on 16 vCPUs (AMD EPYC).", "r²SCAN+rVV10 relaxation of a slab in our DFT code (32 atoms): 97 s on 16 vCPUs (AMD EPYC)."]}